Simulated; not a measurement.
{"formula": "KScPuCl6", "space_group": "P-31c", "property": "relaxed structure and formation energy", "method": {"name": "r²SCAN+rVV10", "program": "dft", "known_error": "On compounds of Pa to Cm in our tests, with or without rVV10, it missed over 50 measured formation enthalpies by 0.07 to 0.08 eV per atom and 147 volumes by 2.2% on average."}, "notes": ["A learned potential took the relaxation's first steps, and DFT finished it. No distortion of lower symmetry was looked for, except any that an order of spins or orbitals brings, so the crystal may be unstable against one.", "The values with spin–orbit coupling rest on a further run, with no atom moved and the spins started along c. All the others leave it out. With Pa to Cm we haven't tested the coupling's effect on the formation energy against measurement, and it can differ much between functionals and between programs.", "The hull is built from a list of measured and predicted phases of these elements, in the same method. Most of those were relaxed by a learned potential and then loosely by DFT, which in a few left the potential's cell as it was.", "In our tests the cohesive energies of 22 transition metals missed by 0.4 eV per atom on average, and a compound carries its elements' errors in proportion.", "In our tests the cohesive energies of Th to Cm missed by up to 1 eV per atom.", "The density takes Pu's mass number as 244.", "Our list of phases has no other structure of this formula, so none was compared.", "A partly filled 5f shell has several states in r²SCAN, and a calculation can end in one that is up to 0.1 eV per atom above the lowest, with another gap and another ranking of the magnetic orders.", "The moments on plutonium are the spins alone, without the orbital moment, which opposes the spin and is usually as large or larger. The real moments on plutonium, and their order, may be quite different, or they may vanish. With five 5f electrons plutonium's real moment is about 1 μB at most, and with six it is zero, so a larger spin here doesn't mean a larger real moment.", "Plutonium has no stable isotope, so this crystal is radioactive.", "Its two gaps alone don't show whether spin–orbit coupling has inverted the bands.", "With spin–orbit coupling a gap in r²SCAN+rVV10 is usually too narrow, unless the bands are inverted, so it needn't be nearer the real one than the gap without.", "r²SCAN+rVV10 can choose the wrong magnetic order, or give one to a crystal that really has none."], "caution": "Some of these results are doubtful; see the notes after them.", "values": {"formation_energy_eV_per_atom": -2.404, "energy_above_hull_meV_per_atom": 41, "cohesive_energy_eV_per_atom": 4.26, "band_gap_eV": 0.32, "gap_is_direct": false, "least_direct_gap_eV": 0.34, "density_g_per_cm3": 3.35, "volume_Å3_per_atom": 29.76, "magnetic_order": "ferromagnetic", "kind_of_order_is_decided_in_this_method": false, "net_moment_μB_per_formula_unit": 6.0, "formation_energy_with_spin_orbit_eV_per_atom": -2.375, "band_gap_with_spin_orbit_eV": 0.14, "dimensions_of_bonding": 3, "is_polar": false, "nearest_neighbours_Å": {"Sc–Cl": 2.52, "Pu–Cl": 2.81, "K–Cl": 3.07}, "neighbours": {"K": "6 Cl at 3.07 Å [KCl₆ octahedron]", "Sc": "6 Cl at 2.52 Å [ScCl₆ octahedron]", "Pu": "6 Cl at 2.81 Å [PuCl₆ octahedron, angles 77 to 95°]", "Cl": "1 Sc at 2.52 Å, 1 Pu at 2.81 Å and 1 K at 3.07 Å"}, "lowest_mixture_of_other_formulas": [{"formula": "Pu2Cl5", "space_group": "C2/c", "share_of_atoms": 0.389, "formation_energy_eV_per_atom": -2.505, "structure_is_from": "OQMD"}, {"formula": "K3ScCl6", "space_group": "P2_1/c", "share_of_atoms": 0.37, "formation_energy_eV_per_atom": -2.438, "structure_is_from": "the Materials Project"}, {"formula": "ScCl2", "space_group": "R3m", "share_of_atoms": 0.167, "formation_energy_eV_per_atom": -2.289, "structure_is_from": "Alexandria"}, {"formula": "ScCl3", "space_group": "R-3", "share_of_atoms": 0.074, "formation_energy_eV_per_atom": -2.51, "structure_is_from": "the Materials Project"}], "energy_above_that_mixture_meV_per_atom": 41}, "structure": {"cell": {"a": 6.97, "c": 12.732}, "sites": [["K", "2b", 0, 0, 0], ["Sc", "2c", "1/3", "2/3", 0.25], ["Pu", "2d", "2/3", "1/3", 0.25], ["Cl", "12i", 0.0316, 0.3803, 0.135]], "relaxed_in": "r²SCAN+rVV10", "before_relaxation": {"source": "a calculated one from the Alexandria database", "space_group": "P-31c", "cell": {"a": 6.945, "c": 13.807}, "sites": [["K", "2b", 0, 0, 0], ["Sc", "2c", "1/3", "2/3", 0.25], ["Pu", "2d", "2/3", "1/3", 0.25], ["Cl", "12i", 0.0284, 0.3774, 0.142]]}}, "notes_on_the_results": {"notes": ["Through its 6 Cl, Sc shares edges with 3 Pu. Through its 6 Cl, Pu shares edges with 3 Sc. That count leaves out K.", "The formation energy is relative to bcc K, hcp Sc (ferromagnetic in r²SCAN+rVV10, unlike the real metal; the moments lower that metal by about 40 meV per Sc atom), distorted δ-Pu (not its usual form, antiferromagnetic in r²SCAN+rVV10, unlike the real metal) and Cl₂ molecules.", "The magnetic order is undecided, since the lowest states are too close to rank with confidence.", "The band gap is indirect, from Γ to M. Both edges of the gap belong to the majority spin. The least direct gap within one spin lies at Γ. r²SCAN puts the filled 5f levels of plutonium too high and the empty ones too low, so the real gap may be much wider than r²SCAN's, as it was by 1.5 to 2 eV in our tests of three dioxides."]}, "run_times": {"relaxation_and_ground_state": ["The learned potential PET-OMat, first guess at the structure, which DFT may not use (18 atoms): 7 s on 4 vCPUs (AMD EPYC).", "r²SCAN+rVV10 single point (18 atoms, 32 k-points, spin-polarised): 2.0 min on 4 vCPUs (Intel Xeon).", "r²SCAN+rVV10 single point, 18 runs (spin-polarised): from 14 s (18 atoms, 108 k-points, light settings) to 3.8 min (36 atoms, 48 k-points, light settings) on 16 vCPUs, summing to 18 min.", "r²SCAN+rVV10 relaxation, 4 runs (spin-polarised): from 45 s (18 atoms, 48 k-points, 2 steps) to 9.8 min (36 atoms, 48 k-points, 7 steps) on 16 vCPUs, summing to 17 min.", "r²SCAN+rVV10 single point with band energies, 3 runs (18 atoms, spin-polarised): from 44 s (32 k-points, bands at 11 k-points) to 90 s (75 k-points, bands at 52 k-points) on 16 vCPUs (Intel Xeon), summing to 3.6 min.", "r²SCAN+rVV10+SOC single point with band energies, 2 runs (18 atoms, 32 k-points): 3.0 min (bands at 11 k-points) and 8.9 min (with a search for the band edges over many further k-points) on 16 vCPUs.", "Together these used 14 vCPU-hours."]}}